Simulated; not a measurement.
{"material": "perovskite CaTiO₃ with 1 Sr for Ca and 1 Hf for Ti in 8 formula units, with its cations in a quasi-random order, stress-free", "wanted": "its permittivity, soft modes and gap, as a capacitor's dielectric", "series": ["perovskite ATiO₃ with 1 Sr for A and 1 Hf for Ti in 8 formula units, with its cations in a quasi-random order, stress-free: A changes", "perovskite CaTiO₃ with 1 Sr for Ca and 1 M for Ti in 8 formula units, with its cations in a quasi-random order, stress-free: M changes", "perovskite CaTiO₃ with 1 Sr for Ca in 8 formula units, made neutral, with its cations in a quasi-random order, stress-free: what makes it neutral changes", "perovskite CaTiO₃ with n times 1 Sr for Ca and 1 Hf for Ti, with its cations in a quasi-random order, stress-free: the share changes", "perovskite CaTiO₃ with 1 M for Ca and 1 Hf for Ti in 8 formula units, with its cations in a quasi-random order, stress-free: M changes"], "method": "Plane-wave PAW DFT in VASP 6.6.1 (a patched build, r10), at 0 K and without spin, in a neutral periodic cell, Ca₇SrTi₇HfO₂₄. It has a cutoff of 600 eV, mostly the GW potentials, a correction for Pulay stress, and 8 k-points, moved a quarter of a step off Γ. Its cations' order is the one in that cell whose pair correlations are nearest to a random alloy's. The learned potential PET-MAD searched for distortions from 34 shaken starts, and PBEsol relaxed its lowest 3 minima and went on from the lowest. Each functional relaxed the atoms and the lattice itself, and went on downhill wherever a vibration at Γ was unstable, alone or with a strain, whose stiffness was taken from the learned potential. So only distortions with this cell's period were tried. Force constants are by central differences: along all 117 directions in PBEsol, and along the soft and polar ones (20 in r²SCAN+rVV10 and 26 in the LDA) in the others, with PBEsol's between the rest. Optical permittivities and Born charges are by perturbation theory, which VASP doesn't have for meta-GGAs. So each permittivity that is labelled r²SCAN+rVV10 has that functional's structure and forces, but PBEsol's optical part and Born charges on that structure. For fields of 1 MV/cm, the atoms are relaxed at fixed strain under the field's forces on their zero-field Born charges, with the symmetry that the field leaves. Gaps are on a finer mesh through Γ. A hybrid's is for the r²SCAN+rVV10 structure, as PBEsol's gap there plus the hybrid's change from it on a coarse mesh. The dielectric-dependent hybrid is PBE0 with its share of exact exchange set to 1 over PBEsol's mean optical permittivity there.", "definitions": "Permittivities are relative and at fixed strain, for one domain with classical ions at 0 K, and have no part from moving walls, hopping defects or carriers. a, b and c are the conventional axes of the ideal perovskite structure, as this cell deforms them. Where it shears them, values along a, b and c are along the three perpendicular directions that lie nearest to them. A mean is a third of the trace. A numerical range is for every force constant being 0.1 eV/Å² stiffer or softer, and a permittivity is given as over a value where a direction that carries a dipole is too flat to resolve. The permittivity between two fields is the change in electric displacement over the change in field, each applied to the relaxed cell. An axis's soft mode is the lowest transverse vibration that gives at least a tenth of the ions' permittivity along it, or else the one that gives most. Where several give about a tenth, a slight change in the forces can change which that is. A negative frequency is an imaginary one. A polar distortion is one that allows a polarisation which the ions on their ideal sites wouldn't, and may be only a dopant's off-centring. Shifts are from the nearest ideal sites, less the anions' mean shift. Their polarisation has no part from the electrons, and includes that of the atoms that move around a dopant or vacancy, which isn't ferroelectricity. Space groups hold within 0.012 Å, and coordinations are Hoppe's effective ones. A cell's framework is the bonds of the cations on Ti's sites, up to 1.3 times each one's mean length. The cell counts as its phase while it keeps most of the ideal framework's bonds, gains few others, and keeps roughly its shape, so it may be tilted, distorted, or rebuilt around a dopant.", "known_errors": ["Against measurements, where the first method is judged by marks that were set beforehand. In these checks alone, a cell with any polar distortion counts as having a 1/ε of 0, since none of the measured crystals is ferroelectric.", "1/ε of titanates and KTaO₃ at room temperature, in r²SCAN+rVV10, PBEsol and the LDA: 5 values are off by a mean 46%, 61% and 32%, or with signs −43%, −61% and −12% (mark 20%). That misses. Scored again afterwards, with each polar cell's own permittivity: 5 values are off by a mean 36%, 42% and 32%, or with signs −33%, −41% and −12%.", "1/ε of rutile, titanates and BaZrO₃ under 50 K, in r²SCAN+rVV10, PBEsol and the LDA: 6 values are off by a mean 32%, 49% and 31%, or with signs −27%, −49% and −2.7% (mark 20%). That misses.", "1/ε between undoped oxides or their axes, in r²SCAN+rVV10, PBEsol and the LDA: 20 changes are off by 23%, 24% and 26% of their mean size (mark 50%); the sign is right in 20, 20 and 20 of 20 (mark 80%). That passes. Scored again afterwards, with each polar cell's own permittivity: 20 changes are off by 24%, 26% and 26% of their mean size; the sign is right in 20, 19 and 20 of 20.", "1/ε with doping or alloying, in rutile, perovskites and MgO, where Al in rutile has only a sign, in r²SCAN+rVV10, PBEsol and the LDA: 7 changes are off by 132%, 122% and 136% of their mean size (mark 50%); the sign is right in 8, 5 and 7 of 10 (mark 80%). That misses. Scored again afterwards, with each polar cell's own permittivity: 7 changes are off by 62%, 72% and 63% of their mean size; the sign is right in 8, 6 and 7 of 10.", "Whether a crystal, alloy or strained film is ferroelectric when cold, in r²SCAN+rVV10, PBEsol and the LDA: it's right in 17, 15 and 17 of 19 (mark 80%). That passes.", "SrTiO₃'s permittivity between ±1 MV/cm at room temperature, from a fit that is probably extrapolated, and which of two directions in rutile a field lowers more, in r²SCAN+rVV10, PBEsol and the LDA: 1 value is off by 39%, 54% and 17%, or with signs 39%, 54% and 17% (mark 30%); the sign is right in 1, 1 and 1 of 1 (mark 100%). That misses.", "Undoped oxides' soft modes at room temperature, in r²SCAN+rVV10, PBEsol and the LDA: 11 values are off by a mean 17%, 27% and 15%, or with signs −14%, −27% and −9% (mark 15%). That misses.", "Undoped oxides' lattice constants at room temperature, in r²SCAN+rVV10, PBEsol and the LDA: 12 values are off by a mean 0.2%, 0.3% and 1.2%, or with signs −0.2%, −0.3% and −1.2% (mark 0.5%). That passes.", "Undoped oxides' optical permittivity, which for the first method is PBEsol's on its structure, in r²SCAN+rVV10, PBEsol and the LDA: 7 values are off by a mean 15%, 16% and 15%, or with signs 15%, 16% and 15% (mark 10%). That misses.", "Undoped oxides' gaps, mostly optical ones, in HSE06, the dielectric-dependent hybrid, r²SCAN+rVV10, PBEsol and the LDA: 18 values are off by a mean 8%, 6%, 29%, 42% and 40%, or with signs −2.6%, 3.0%, −29%, −42% and −40% (mark 10%); 11 changes are off by 38%, 20%, 38%, 48% and 43% of their mean size (mark 50%); the sign is right in 10, 11, 10, 9 and 10 of 11 (mark 80%). That passes.", "Undoped CaTiO₃'s permittivity in r²SCAN+rVV10 is about 290 to 590 along its axes, against a measured 170 at room temperature (quoted by Železný and others).", "A ferroelectric cell's permittivity is that of one frozen domain. So a dopant or strain that makes it more polar can lower it here, and yet raise it at room temperature, by bringing the Curie point nearer. No such permittivity has a check against measurements.", "A finer k-mesh moved a soft mode's force constant by up to 0.1 eV/Å² in rutile, anatase and SrTiO₃, which is about 3% of a permittivity of 100, and 30% of one of 1,000. Equivalent axes can differ by as much. Four cases were repeated whole on finer meshes, which moved their gaps by under 1%.", "In the first 63 repeats in Quantum ESPRESSO, with other potentials, PBEsol's 1/ε differed by a median 3%. Soft crystals differed more: KTaO₃'s permittivity was about 330 here and 2,500 there, and BaO's 109 and 75.", "A doped cell is one arrangement, and not an average over them. So the arrangement, and the cell's shape, can decide the sign of a change, and of a trend with the share.", "The learned potential slightly favours polar forms. Of the first 135 cells that were searched again from another seed, two ended lower, by 1 and 4 meV per formula unit. "], "doubts": ["Some of these results are doubtful; see the notes after them."], "static_permittivity_along_a_b_c": {"r²SCAN+rVV10": [130, 373, 107], "PBEsol": [118, 231, 109], "LDA": [259, 227, 114]}, "mean_static_permittivity": {"r²SCAN+rVV10": 203, "PBEsol": 153, "LDA": 200}, "principal_static_permittivities": {"r²SCAN+rVV10": [95.2, 138, 378], "PBEsol": [92.5, 130, 235], "LDA": [113, 222, 265]}, "optical_permittivity_along_a_b_c": {"PBEsol on the r²SCAN+rVV10 structure": [5.85, 5.95, 5.87], "PBEsol": [5.82, 5.91, 5.84], "LDA": [5.98, 6.01, 5.97]}, "along b (the most polarisable axis in PBEsol)": {"static_permittivity's_numerical_range": {"r²SCAN+rVV10": [303, 500], "PBEsol": [206, 264], "LDA": [200, 265]}, "permittivity_between_fields_of_±1_MV_per_cm": {"r²SCAN+rVV10": 160, "PBEsol": 173, "LDA": 139}, "polarisation_gained_in_each_field_uC_per_cm2": {"r²SCAN+rVV10": [13.99, 14.18], "PBEsol": [16.06, 14.48], "LDA": [12.19, 12.18]}, "energy_stored_in_each_field_J_per_cm3": {"r²SCAN+rVV10": [4.55, 5.15], "PBEsol": [4.68, 5.19], "LDA": [4.7, 5.11]}}, "soft_mode_along_a_b_c_per_cm": {"r²SCAN+rVV10": [105, 49, 105], "PBEsol": [103, 69, 103], "LDA": [57, 57, 105]}, "its_share_of_the_ions'_permittivity": {"r²SCAN+rVV10": [0.34, 0.61, 0.2], "PBEsol": [0.23, 0.29, 0.28], "LDA": [0.18, 0.3, 0.18]}, "the_cell's_lowest_and_highest_optical_vibration_per_cm": {"PBEsol": [69, 812]}, "gap_eV": {"r²SCAN+rVV10": 2.82, "PBEsol": 2.47, "LDA": 2.38, "HSE06": 4.0, "dielectric-dependent hybrid": 4.0}, "dielectric-dependent_hybrid's_share_of_exact_exchange": 0.17, "space_group": {"r²SCAN+rVV10": "P1, with a polar distortion", "PBEsol": "P1, with a polar distortion", "LDA": "P1, with a polar distortion"}, "a_b_c_A": {"r²SCAN+rVV10": [3.849, 3.837, 3.852], "PBEsol": [3.846, 3.831, 3.849], "LDA": [3.805, 3.793, 3.81]}, "angles_deg": {"r²SCAN+rVV10": [90.0, 90.9, 90.1], "PBEsol": [89.9, 91.0, 90.1], "LDA": [90.0, 91.1, 90.1]}, "volume_per_formula_unit_A3": {"r²SCAN+rVV10": 56.88, "PBEsol": 56.7, "LDA": 54.98}, "mean_polar_shift_of_Ti_along_a_b_c_A": {"r²SCAN+rVV10": [-0.051, 0.004, 0.053], "PBEsol": [-0.056, -0.001, 0.056], "LDA": [-0.001, 0.004, 0.039]}, "polarisation_of_the_ions'_shifts_by_formal_charges_uC_per_cm2": {"r²SCAN+rVV10": 10.4, "PBEsol": 11.2, "LDA": 5.9}, "mean_angle_at_the_anions_that_join_octahedra_deg": {"r²SCAN+rVV10": 154.6, "PBEsol": 153.9, "LDA": 153.4}, "what_explains_them_in_r²SCAN+rVV10": {"by_element": {"Ca": {"mean_bond_A": 2.477, "shortest_bond_A": 2.305, "coordination": 7.6, "largest_shift_A": 0.3, "mean_PBEsol_born_charge_along_a_b_c_e": [2.44, 2.43, 2.49]}, "Sr": {"mean_bond_A": 2.603, "shortest_bond_A": 2.419, "coordination": 8.7, "largest_shift_A": 0.1, "mean_PBEsol_born_charge_along_a_b_c_e": [2.63, 2.45, 2.34]}, "Ti": {"mean_bond_A": 1.953, "shortest_bond_A": 1.88, "coordination": 5.9, "largest_shift_A": 0.1, "mean_PBEsol_born_charge_along_a_b_c_e": [6.57, 6.79, 6.62]}, "Hf": {"mean_bond_A": 2.052, "shortest_bond_A": 2.049, "coordination": 6.0, "largest_shift_A": 0.02, "mean_PBEsol_born_charge_along_a_b_c_e": [6.27, 6.3, 6.38]}, "O": {"largest_shift_A": 0.55, "mean_PBEsol_born_charge_along_a_b_c_e": [-3.0, -3.06, -3.02]}}, "framework's_bonds": {"ideal": 48, "lost": 0, "new": 0}, "valence_edge": {"over_the_mean_potential_at_the_oxygen_cores_eV": 121.86, "elements'_shares": {"O": 0.95}}, "conduction_edge": {"over_the_mean_potential_at_the_oxygen_cores_eV": 124.68, "elements'_shares": {"Ti": 0.95}}}, "changes": {"from": "perovskite CaTiO₃, stress-free", "1000 over the mean static permittivity": {"r²SCAN+rVV10": 2.9, "PBEsol": 6.4, "LDA": -0.2, "methods_agree_on_the_sign": "too close to tell", "note": "In PBEsol this change is only an estimate, since a direction in the cell that it's compared with is too flat to resolve. With a force constant of 0.02 eV/Å² there, 1000 over that cell's permittivity is 0.2, but it could be from 0 to 0.9."}, "the permittivity between fields of ±1 MV/cm along the most polarisable axis": {"r²SCAN+rVV10": -31.0, "PBEsol": -35.0, "LDA": -10.0, "methods_agree_on_the_sign": "yes"}, "the gap, in eV": {"r²SCAN+rVV10": -0.02, "PBEsol": 0.04, "LDA": -0.04, "HSE06": 0.03, "dielectric-dependent hybrid": 0.14, "methods_agree_on_the_sign": "no"}}, "r²SCAN+rVV10_structure": {"cell_A": [[7.698, -0.005, -0.057], [-0.005, 7.674, 0.003], [-0.057, 0.003, 7.704]], "fractional_positions": {"Ca": "0.0200 0.0049 0.9784; 0.9692 0.4961 0.0104; 0.9782 0.4982 0.5286; 0.5183 0.0022 0.9782; 0.5242 0.0029 0.4899; 0.4864 0.4957 0.0249; 0.4786 0.4967 0.5237", "Sr": "0.0072 0.0048 0.4876", "Ti": "0.2419 0.2536 0.2550; 0.2518 0.2527 0.7596; 0.2465 0.7497 0.7527; 0.7419 0.2515 0.2521; 0.7450 0.2506 0.7521; 0.7503 0.7461 0.2554; 0.7414 0.7480 0.7553", "Hf": "0.2494 0.7498 0.2492", "O": "0.2914 0.2069 0.9967; 0.0012 0.2082 0.2088; 0.2898 0.0090 0.3003; 0.2140 0.2973 0.4966; 0.0026 0.2830 0.7848; 0.2178 0.9992 0.7237; 0.3014 0.7926 0.9920; 0.9915 0.7973 0.1999; 0.2168 0.4923 0.1861; 0.2073 0.7010 0.5068; 0.0033 0.7150 0.7927; 0.2998 0.4978 0.7828; 0.7119 0.2833 0.9974; 0.5028 0.3000 0.2830; 0.6989 0.0020 0.2305; 0.7803 0.2272 0.4988; 0.5023 0.2141 0.7096; 0.7791 0.0002 0.7851; 0.7047 0.7158 0.9963; 0.5086 0.6979 0.2917; 0.8060 0.4999 0.2686; 0.7887 0.7732 0.4983; 0.5037 0.7840 0.7024; 0.7256 0.4992 0.7139"}}, "notes_on_the_results": {"doubts": ["In r²SCAN+rVV10 a vibration that carries a dipole is so soft that the static permittivity along b (the most polarisable axis in PBEsol) is uncertain by more than 20%.", "In r²SCAN+rVV10, PBEsol and the LDA the cell is polar, so its permittivity may be a frozen ferroelectric's, and far from that at room temperature."]}, "run_times": ["a search with the learned potential PET-MAD, 3 runs (20 to 40 atoms): 61 to 328 s each on 16 vCPUs (AMD EPYC).", "PBEsol relaxation in VASP, 4 runs (40 atoms): 351 to 1,161 s each on 32 vCPUs (AMD EPYC).", "PBEsol forces on displaced atoms in VASP, 13 runs (40 atoms): 1,274 to 2,318 s each on 32 vCPUs (AMD EPYC, Intel Xeon).", "r²SCAN+rVV10 relaxation in VASP, 2 runs (40 atoms): 488 to 1,289 s each on 32 vCPUs (AMD EPYC, Intel Xeon).", "PBEsol permittivity and Born charges by perturbation theory in VASP, 2 runs (40 atoms): 1,405 to 2,364 s each on 32 vCPUs (AMD EPYC).", "r²SCAN+rVV10 forces on displaced atoms in VASP, 8 runs (40 atoms): 749 to 2,048 s each on 32 vCPUs (AMD EPYC, Intel Xeon).", "r²SCAN+rVV10 relaxation under constant forces in VASP, 6 runs (40 atoms): 625 to 1,765 s each on 32 vCPUs (AMD EPYC, Intel Xeon).", "r²SCAN+rVV10 levels on a fine mesh in VASP (40 atoms): 1,369 s on 32 vCPUs (AMD EPYC).", "PBEsol relaxation under constant forces in VASP, 2 runs (40 atoms): 707 to 773 s each on 32 vCPUs (AMD EPYC, Intel Xeon).", "PBEsol levels on a fine mesh in VASP, 2 runs (40 atoms): 547 to 663 s each on 32 vCPUs (AMD EPYC).", "LDA relaxation in VASP (40 atoms): 1,054 s on 32 vCPUs (AMD EPYC).", "LDA forces on displaced atoms in VASP, 3 runs (40 atoms): 1,491 to 1,832 s each on 32 vCPUs (AMD EPYC).", "LDA permittivity and Born charges by perturbation theory in VASP (40 atoms): 1,884 s on 32 vCPUs (Intel Xeon).", "LDA relaxation under constant forces in VASP, 2 runs (40 atoms): 640 to 956 s each on 32 vCPUs (AMD EPYC).", "LDA levels on a fine mesh in VASP (40 atoms): 318 s on 32 vCPUs (Intel Xeon).", "HSE06 single point in VASP, 3 runs (20 to 40 atoms): 455 to 1,799 s each on 32 vCPUs (AMD EPYC).", "dielectric-dependent hybrid single point in VASP (40 atoms): 872 s on 32 vCPUs (AMD EPYC).", "PBEsol relaxation in VASP, 4 runs (20 atoms): 103 to 195 s each on 16 vCPUs (Intel Xeon).", "PBEsol forces on displaced atoms in VASP, 4 runs (20 atoms): 451 to 791 s each on 16 vCPUs (AMD EPYC, Intel Xeon).", "r²SCAN+rVV10 relaxation in VASP, 2 runs (20 atoms): 630 to 967 s each on 16 vCPUs (AMD EPYC).", "PBEsol permittivity and Born charges by perturbation theory in VASP, 2 runs (20 atoms): 544 to 872 s each on 16 vCPUs (AMD EPYC).", "r²SCAN+rVV10 forces on displaced atoms in VASP, 5 runs (20 atoms): 498 to 1,066 s each on 16 vCPUs (AMD EPYC, Intel Xeon).", "LDA relaxation in VASP, 2 runs (20 atoms): 141 to 301 s each on 16 vCPUs (AMD EPYC).", "LDA forces on displaced atoms in VASP, 5 runs (20 atoms): 120 to 623 s each on 16 vCPUs (AMD EPYC).", "PBEsol levels on a fine mesh in VASP, 2 runs (20 atoms): 107 to 229 s each on 16 vCPUs (AMD EPYC, Intel Xeon)."]}